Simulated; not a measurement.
{"formula": "Ra3Rh(CN)3", "space_group": "P6_3/m", "property": "electric field gradients and quadrupole couplings", "method": {"name": "r²SCAN", "program": "dft", "known_error": "In our tests on 74 crystals, 83 quadrupole couplings of various elements lay typically 10% from the measured ones, and within 25% four times in five, though small ones can be far off."}, "notes": ["The gradients are for atoms at rest. Vzz is the tensor's principal value of largest size. A coupling is the size of eQVzz/h, for the isotope's tabulated quadrupole moment Q (Stone, IAEA, INDC(NDS)-0833, 2021).", "We haven't compared a gradient at Ra with measurement, so the known error doesn't cover it.", "The values leave out spin–orbit coupling.", "The remaining notes are on the crystal's structure and ground state.", "Nearly all the compounds of Ra from which the hull is built are copies of like elements' compounds, so a missing competing phase is likelier than usual."], "values": {"sites": {"Ra": {"Vzz_1e21_V_per_m2": 23.0, "asymmetry": 0.39}, "Rh": {"Vzz_1e21_V_per_m2": 8.38, "asymmetry": 0.0}, "C": {"Vzz_1e21_V_per_m2": -5.4, "asymmetry": 0.15}, "N": {"Vzz_1e21_V_per_m2": -3.94, "asymmetry": 0.75, "Vzz_axis": "at right angles to c (towards a neighbouring C)", "isotope": "14N", "quadrupole_coupling_size_MHz": 1.95, "highest_NQR_line_MHz": 1.82}}}, "structure": {"cell": {"a": 9.459, "c": 6.013}, "sites": [["Ra", "6h", 0.3788, 0.0726, 0.25], ["Rh", "2c", "1/3", "2/3", 0.25], ["C", "6h", 0.1494, 0.6982, 0.25], ["N", "6h", 0.034, 0.7232, 0.25]], "relaxed_in": "r²SCAN", "starting_structure": "a guess, made by putting other elements into another crystal's structure, with its cell estimated from like compounds, by learned potentials and a fit to DFT's volumes"}, "ground_state": {"method": "r²SCAN", "program": "dft", "energy_above_hull_meV_per_atom": 0, "magnetic_order": "none"}, "notes_on_the_results": {"notes": ["By Löwdin's projections, N's p orbital along the axis of Vzz holds 1.39 electrons, and the two across it 1.30 each on average. These counts move charge from anions to cations, so they compare only between sites with like neighbours, and to about 0.03 electron. In our tests an imbalance of under 0.2 electron followed the gradient poorly.", "The remaining notes are on the crystal's structure and ground state.", "At its size, the gap in r²SCAN is typically 20 to 40% too narrow, by our tests, and can be under half the real one."]}, "run_times": {"this_property": ["r²SCAN single point with electric field gradients (20 atoms, 96 k-points): 53 s on 4 vCPUs (Intel Xeon).", "r²SCAN single point (20 atoms, 96 k-points): 70 s on 4 vCPUs (Intel Xeon).", "Together these used 8.2 vCPU-minutes."]}}